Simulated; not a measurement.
{"formula": "FeCoRhIr", "space_group": "Pmmm", "property": "Mössbauer parameters", "of": {"nucleus": "193Ir"}, "method": {"name": "r²SCAN", "program": "dft", "known_error": "These runs use the DFT code's usual PAW data, as the ground state did."}, "notes": ["The hyperfine field rests on the calculated magnetic order, leaves out its orbital and dipolar parts, which can be as large, and isn't given as a value. It has hardly been tested at this nucleus, and may be several times off.", "Spin–orbit coupling is left out, which can move the gradients at and beside Ir. In our tests it moved some heavy elements' by next to nothing, and Bi's in Bi₂Se₃ by over half.", "The gradients are those of the magnetic state, whose order, uneven filling of the orbitals or slight distortion can give a site a gradient or an asymmetry that the structure's symmetry forbids.", "The remaining notes are on the crystal's structure and ground state.", "r²SCAN puts the magnetic metals Cr, Fe and Co too low in energy beside many of their compounds, so one that has been made can seem unstable, most of all where that element is among its competing phases.", "r²SCAN can give a metal moments that are too large, or that the real one lacks, and can choose the wrong order."], "caution": "The crystal's structure or ground state is in some doubt; see the notes after the results.", "structure": {"cell": {"a": 3.422, "b": 3.898, "c": 3.901}, "sites": [["Fe", "1a", 0, 0, 0], ["Co", "1g", 0, 0.5, 0.5], ["Rh", "1d", 0.5, 0, 0.5], ["Ir", "1f", 0.5, 0.5, 0]], "relaxed_in": "r²SCAN", "starting_structure": "a calculated one from the Alexandria database"}, "values": {"sites": {"Ir": {"isomer_shift_mm_per_s": 0.58, "quadrupole_splitting_mm_per_s": 1.55, "Vzz_1e21_V_per_m2": 9.91, "asymmetry": 0.28, "Vzz_axis": "along a", "contact_hyperfine_field_T": null}}}, "ground_state": {"method": "r²SCAN", "program": "dft", "energy_above_hull_meV_per_atom": 67, "magnetic_order": "antiferromagnetic"}, "notes_on_the_results": {"notes": ["The parameters are for atoms at rest. Velocities are for the γ ray of 73 keV. The splitting has the sign of eQVzz, for the ground level's tabulated quadrupole moment Q of +751 mb (Stone, IAEA, INDC(NDS)-0833, 2021).", "At Ir the calculation gives a contact hyperfine field of zero.", "By Löwdin's projections in the DFT code, Ir's d orbitals hold 8.11 electrons, and dxy + dx²−y² − (dxz + dyz)/2 − dz² is −0.05, with z along the axis of Vzz. These counts move charge from anions to cations, so they compare only between sites with like neighbours, and to about 0.03 electron. A positive imbalance makes Vzz more positive, but uneven p orbitals, which aren't counted, often outweigh it.", "The isomer shift is against Ir metal, from the density at the nucleus by a straight line that is fitted to the measured shifts of 7 sites. So few sites make the known error itself unsure, and five of them are complex ions, which we calculated in salts of our own choice.", "The remaining notes are on the crystal's structure and ground state.", "In its magnetic order, a distortion strains the crystal by up to 0.5%, which is averaged out in the structure that is given."]}, "run_times": {"this_property": ["r²SCAN single point with electric field gradients (8 atoms, 3,740 k-points, spin-polarised): 2.5 min on 16 vCPUs (Intel Xeon).", "r²SCAN single point with electric field gradients on a coarser k-mesh as a check (8 atoms, 1,664 k-points, spin-polarised): 78 s on 16 vCPUs (Intel Xeon).", "r²SCAN single point (8 atoms, 840 k-points, spin-polarised): 89 s on 16 vCPUs (AMD EPYC).", "Together these used 84 vCPU-minutes."]}}